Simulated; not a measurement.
{"series": "A dangling bond takes a halogen from a molecule (the etchant: CH₃Cl; the atom's end groups: none; the atom's bonds to the solid: 3)", "what_changes": "the surface and its site", "about": "These values are gathered from the members' own records, and the series may have further members that aren't given here. A pair of members is compared in the methods that have both. The methods disagree on it if two put it in opposite orders, each by more than any stated margin, and it's otherwise too close to tell if one is within that margin. Signs are counted likewise. A percentage is null where the mean size is within the margin. Agreement between methods doesn't show that they're right.", "quantities": [{"quantity": "the barrier from the lowest earlier minimum on the surface to the saddle, in eV", "methods_and_checks": ["Plane-wave PAW DFT on slabs in the DFT code, with no zero-point terms. A learned potential proposed the structures, r²SCAN+rVV10 converged them, and any other method is a single point on those. For five abstractions of H from silanes and germane by H or Br atoms in the gas, whose measured activation energies are 0.03 to 0.22 eV, r²SCAN+rVV10 and HSE06-D3(BJ) gave no barrier, and CCSD(T) on r²SCAN+rVV10's paths was 67% too low, so all missed our mark. RPBE has no dispersion term, so can put a state that dispersion binds, as it does a large adsorbed molecule, far too high. The methods' agreement is therefore also counted without it. A value “on a cluster” is a hybrid's on the slab, corrected to the named method on a cluster that is cut from it, and so isn't independent of that hybrid's."], "members": [{"member": "Si(100)-(2×1), with one Cl on each dimer atom; site 1; (*Si)₂(*SiCl)Si", "note": "Its own record lists a doubt.", "r²SCAN+rVV10": 0.21, "CCSD(T) on a cluster": 0.51, "HSE06-D3(BJ)": 0.39, "rev-vdW-DF2": 0.21, "RPBE": 0.34, "ωB97M-V on a cluster": 0.54}, {"member": "Si(111), with one F on each top Si atom; site 1; (*Si)₃Si", "note": "Its own record lists a doubt.", "r²SCAN+rVV10": 0.22, "CCSD(T) on a cluster": 0.51, "HSE06-D3(BJ)": 0.4, "rev-vdW-DF2": 0.2, "RPBE": 0.25, "ωB97M-V on a cluster": 0.53}], "agreement": {"margin": 0.03, "all methods but CCSD(T) on a cluster and RPBE and ωB97M-V on a cluster": {"on_each_member's_sign": {"agree": 2, "disagree": 0}, "on_each_pair's_order": {"agree": 0, "disagree": 0, "too_close_to_tell": 1}}, "all methods": {"on_each_member's_sign": {"agree": 2, "disagree": 0}, "on_each_pair's_order": {"agree": 0, "disagree": 0, "too_close_to_tell": 1}}, "HSE06-D3(BJ) against r²SCAN+rVV10": {"on_each_member's_sign": {"agree": 2, "disagree": 0}, "on_each_pair's_order": {"agree": 0, "disagree": 0, "too_close_to_tell": 1}, "mean_difference": 0.18, "mean_absolute_difference_as_percent_of_the_mean_size": 83.7, "mean_absolute_difference_in_changes_between_members_as_percent_of_their_mean_size": null}, "rev-vdW-DF2 against r²SCAN+rVV10": {"on_each_member's_sign": {"agree": 2, "disagree": 0}, "on_each_pair's_order": {"agree": 0, "disagree": 0, "too_close_to_tell": 1}, "mean_difference": -0.01, "mean_absolute_difference_as_percent_of_the_mean_size": 4.7, "mean_absolute_difference_in_changes_between_members_as_percent_of_their_mean_size": null}, "CCSD(T) on a cluster against r²SCAN+rVV10": {"on_each_member's_sign": {"agree": 2, "disagree": 0}, "on_each_pair's_order": {"agree": 0, "disagree": 0, "too_close_to_tell": 1}, "mean_difference": 0.295, "mean_absolute_difference_as_percent_of_the_mean_size": 137.2, "mean_absolute_difference_in_changes_between_members_as_percent_of_their_mean_size": null}, "RPBE against r²SCAN+rVV10": {"on_each_member's_sign": {"agree": 2, "disagree": 0}, "on_each_pair's_order": {"agree": 0, "disagree": 0, "too_close_to_tell": 1}, "mean_difference": 0.08, "mean_absolute_difference_as_percent_of_the_mean_size": 37.2, "mean_absolute_difference_in_changes_between_members_as_percent_of_their_mean_size": null}, "ωB97M-V on a cluster against r²SCAN+rVV10": {"on_each_member's_sign": {"agree": 2, "disagree": 0}, "on_each_pair's_order": {"agree": 0, "disagree": 0, "too_close_to_tell": 1}, "mean_difference": 0.32, "mean_absolute_difference_as_percent_of_the_mean_size": 148.8, "mean_absolute_difference_in_changes_between_members_as_percent_of_their_mean_size": null}}}, {"quantity": "the largest rise on the whole way from the reactants to the products, any desorption included, in eV", "methods_and_checks": ["Plane-wave PAW DFT on slabs in the DFT code, with no zero-point terms. A learned potential proposed the structures, r²SCAN+rVV10 converged them, and any other method is a single point on those. For five abstractions of H from silanes and germane by H or Br atoms in the gas, whose measured activation energies are 0.03 to 0.22 eV, r²SCAN+rVV10 and HSE06-D3(BJ) gave no barrier, and CCSD(T) on r²SCAN+rVV10's paths was 67% too low, so all missed our mark. RPBE has no dispersion term, so can put a state that dispersion binds, as it does a large adsorbed molecule, far too high. The methods' agreement is therefore also counted without it. A value “on a cluster” is a hybrid's on the slab, corrected to the named method on a cluster that is cut from it, and so isn't independent of that hybrid's."], "members": [{"member": "Si(100)-(2×1), with one Cl on each dimer atom; site 1; (*Si)₂(*SiCl)Si", "note": "Its own record lists a doubt.", "r²SCAN+rVV10": 0.21, "CCSD(T) on a cluster": 0.51, "HSE06-D3(BJ)": 0.39, "rev-vdW-DF2": 0.21, "RPBE": 0.43, "ωB97M-V on a cluster": 0.54}, {"member": "Si(111), with one F on each top Si atom; site 1; (*Si)₃Si", "note": "Its own record lists a doubt.", "r²SCAN+rVV10": 0.22, "CCSD(T) on a cluster": 0.51, "HSE06-D3(BJ)": 0.4, "rev-vdW-DF2": 0.2, "RPBE": 0.3, "ωB97M-V on a cluster": 0.53}], "agreement": {"margin": 0.03, "all methods but CCSD(T) on a cluster and RPBE and ωB97M-V on a cluster": {"on_each_member's_sign": {"agree": 2, "disagree": 0}, "on_each_pair's_order": {"agree": 0, "disagree": 0, "too_close_to_tell": 1}}, "all methods": {"on_each_member's_sign": {"agree": 2, "disagree": 0}, "on_each_pair's_order": {"agree": 0, "disagree": 0, "too_close_to_tell": 1}}, "HSE06-D3(BJ) against r²SCAN+rVV10": {"on_each_member's_sign": {"agree": 2, "disagree": 0}, "on_each_pair's_order": {"agree": 0, "disagree": 0, "too_close_to_tell": 1}, "mean_difference": 0.18, "mean_absolute_difference_as_percent_of_the_mean_size": 83.7, "mean_absolute_difference_in_changes_between_members_as_percent_of_their_mean_size": null}, "rev-vdW-DF2 against r²SCAN+rVV10": {"on_each_member's_sign": {"agree": 2, "disagree": 0}, "on_each_pair's_order": {"agree": 0, "disagree": 0, "too_close_to_tell": 1}, "mean_difference": -0.01, "mean_absolute_difference_as_percent_of_the_mean_size": 4.7, "mean_absolute_difference_in_changes_between_members_as_percent_of_their_mean_size": null}, "CCSD(T) on a cluster against r²SCAN+rVV10": {"on_each_member's_sign": {"agree": 2, "disagree": 0}, "on_each_pair's_order": {"agree": 0, "disagree": 0, "too_close_to_tell": 1}, "mean_difference": 0.295, "mean_absolute_difference_as_percent_of_the_mean_size": 137.2, "mean_absolute_difference_in_changes_between_members_as_percent_of_their_mean_size": null}, "RPBE against r²SCAN+rVV10": {"on_each_member's_sign": {"agree": 2, "disagree": 0}, "on_each_pair's_order": {"agree": 0, "disagree": 0, "too_close_to_tell": 1}, "mean_difference": 0.15, "mean_absolute_difference_as_percent_of_the_mean_size": 69.8, "mean_absolute_difference_in_changes_between_members_as_percent_of_their_mean_size": null}, "ωB97M-V on a cluster against r²SCAN+rVV10": {"on_each_member's_sign": {"agree": 2, "disagree": 0}, "on_each_pair's_order": {"agree": 0, "disagree": 0, "too_close_to_tell": 1}, "mean_difference": 0.32, "mean_absolute_difference_as_percent_of_the_mean_size": 148.8, "mean_absolute_difference_in_changes_between_members_as_percent_of_their_mean_size": null}}}, {"quantity": "the saddle's energy from the gas, in eV", "methods_and_checks": ["Plane-wave PAW DFT on slabs in the DFT code, with no zero-point terms. A learned potential proposed the structures, r²SCAN+rVV10 converged them, and any other method is a single point on those. For five abstractions of H from silanes and germane by H or Br atoms in the gas, whose measured activation energies are 0.03 to 0.22 eV, r²SCAN+rVV10 and HSE06-D3(BJ) gave no barrier, and CCSD(T) on r²SCAN+rVV10's paths was 67% too low, so all missed our mark. RPBE has no dispersion term, so can put a state that dispersion binds, as it does a large adsorbed molecule, far too high. The methods' agreement is therefore also counted without it. A value “on a cluster” is a hybrid's on the slab, corrected to the named method on a cluster that is cut from it, and so isn't independent of that hybrid's."], "members": [{"member": "Si(100)-(2×1), with one Cl on each dimer atom; site 1; (*Si)₂(*SiCl)Si", "note": "Its own record lists a doubt.", "r²SCAN+rVV10": -0.06, "CCSD(T) on a cluster": 0.24, "HSE06-D3(BJ)": 0.08, "rev-vdW-DF2": -0.07, "RPBE": 0.43, "ωB97M-V on a cluster": 0.25}, {"member": "Si(111), with one F on each top Si atom; site 1; (*Si)₃Si", "note": "Its own record lists a doubt.", "r²SCAN+rVV10": -0.11, "CCSD(T) on a cluster": 0.2, "HSE06-D3(BJ)": 0.05, "rev-vdW-DF2": -0.13, "RPBE": 0.3, "ωB97M-V on a cluster": 0.22}], "agreement": {"margin": 0.03, "all methods but CCSD(T) on a cluster and RPBE and ωB97M-V on a cluster": {"on_each_member's_sign": {"agree": 0, "disagree": 2}, "on_each_pair's_order": {"agree": 0, "disagree": 0, "too_close_to_tell": 1}}, "all methods": {"on_each_member's_sign": {"agree": 0, "disagree": 2}, "on_each_pair's_order": {"agree": 0, "disagree": 0, "too_close_to_tell": 1}}, "HSE06-D3(BJ) against r²SCAN+rVV10": {"on_each_member's_sign": {"agree": 0, "disagree": 2}, "on_each_pair's_order": {"agree": 0, "disagree": 0, "too_close_to_tell": 1}, "mean_difference": 0.15, "mean_absolute_difference_as_percent_of_the_mean_size": 176.5, "mean_absolute_difference_in_changes_between_members_as_percent_of_their_mean_size": 40.0}, "rev-vdW-DF2 against r²SCAN+rVV10": {"on_each_member's_sign": {"agree": 2, "disagree": 0}, "on_each_pair's_order": {"agree": 1, "disagree": 0}, "mean_difference": -0.015, "mean_absolute_difference_as_percent_of_the_mean_size": 17.6, "mean_absolute_difference_in_changes_between_members_as_percent_of_their_mean_size": 20.0}, "CCSD(T) on a cluster against r²SCAN+rVV10": {"on_each_member's_sign": {"agree": 0, "disagree": 2}, "on_each_pair's_order": {"agree": 1, "disagree": 0}, "mean_difference": 0.305, "mean_absolute_difference_as_percent_of_the_mean_size": 358.8, "mean_absolute_difference_in_changes_between_members_as_percent_of_their_mean_size": 20.0}, "RPBE against r²SCAN+rVV10": {"on_each_member's_sign": {"agree": 0, "disagree": 2}, "on_each_pair's_order": {"agree": 1, "disagree": 0}, "mean_difference": 0.45, "mean_absolute_difference_as_percent_of_the_mean_size": 529.4, "mean_absolute_difference_in_changes_between_members_as_percent_of_their_mean_size": 160.0}, "ωB97M-V on a cluster against r²SCAN+rVV10": {"on_each_member's_sign": {"agree": 0, "disagree": 2}, "on_each_pair's_order": {"agree": 0, "disagree": 0, "too_close_to_tell": 1}, "mean_difference": 0.32, "mean_absolute_difference_as_percent_of_the_mean_size": 376.5, "mean_absolute_difference_in_changes_between_members_as_percent_of_their_mean_size": 40.0}}}, {"quantity": "the adsorption energy, in eV", "methods_and_checks": ["Plane-wave PAW DFT on slabs in the DFT code, with no zero-point terms. A learned potential proposed the structures, r²SCAN+rVV10 converged them, and any other method is a single point on those. For five abstractions of H from silanes and germane by H or Br atoms in the gas, whose measured activation energies are 0.03 to 0.22 eV, r²SCAN+rVV10 and HSE06-D3(BJ) gave no barrier, and CCSD(T) on r²SCAN+rVV10's paths was 67% too low, so all missed our mark. RPBE has no dispersion term, so can put a state that dispersion binds, as it does a large adsorbed molecule, far too high. The methods' agreement is therefore also counted without it. A value “on a cluster” is a hybrid's on the slab, corrected to the named method on a cluster that is cut from it, and so isn't independent of that hybrid's."], "members": [{"member": "Si(100)-(2×1), with one Cl on each dimer atom; site 1; (*Si)₂(*SiCl)Si", "note": "Its own record lists a doubt.", "r²SCAN+rVV10": -0.27, "CCSD(T) on a cluster": -0.27, "HSE06-D3(BJ)": -0.31, "rev-vdW-DF2": -0.28, "RPBE": 0.09, "ωB97M-V on a cluster": -0.29}, {"member": "Si(111), with one F on each top Si atom; site 1; (*Si)₃Si", "note": "Its own record lists a doubt.", "r²SCAN+rVV10": -0.33, "CCSD(T) on a cluster": -0.3, "HSE06-D3(BJ)": -0.35, "rev-vdW-DF2": -0.33, "RPBE": 0.04, "ωB97M-V on a cluster": -0.32}], "agreement": {"margin": 0.03, "all methods but CCSD(T) on a cluster and RPBE and ωB97M-V on a cluster": {"on_each_member's_sign": {"agree": 2, "disagree": 0}, "on_each_pair's_order": {"agree": 1, "disagree": 0}}, "all methods": {"on_each_member's_sign": {"agree": 0, "disagree": 2}, "on_each_pair's_order": {"agree": 0, "disagree": 0, "too_close_to_tell": 1}}, "HSE06-D3(BJ) against r²SCAN+rVV10": {"on_each_member's_sign": {"agree": 2, "disagree": 0}, "on_each_pair's_order": {"agree": 1, "disagree": 0}, "mean_difference": -0.03, "mean_absolute_difference_as_percent_of_the_mean_size": 10.0, "mean_absolute_difference_in_changes_between_members_as_percent_of_their_mean_size": 33.3}, "rev-vdW-DF2 against r²SCAN+rVV10": {"on_each_member's_sign": {"agree": 2, "disagree": 0}, "on_each_pair's_order": {"agree": 1, "disagree": 0}, "mean_difference": -0.005, "mean_absolute_difference_as_percent_of_the_mean_size": 1.7, "mean_absolute_difference_in_changes_between_members_as_percent_of_their_mean_size": 16.7}, "CCSD(T) on a cluster against r²SCAN+rVV10": {"on_each_member's_sign": {"agree": 2, "disagree": 0}, "on_each_pair's_order": {"agree": 0, "disagree": 0, "too_close_to_tell": 1}, "mean_difference": 0.015, "mean_absolute_difference_as_percent_of_the_mean_size": 5.0, "mean_absolute_difference_in_changes_between_members_as_percent_of_their_mean_size": 50.0}, "RPBE against r²SCAN+rVV10": {"on_each_member's_sign": {"agree": 0, "disagree": 2}, "on_each_pair's_order": {"agree": 1, "disagree": 0}, "mean_difference": 0.365, "mean_absolute_difference_as_percent_of_the_mean_size": 121.7, "mean_absolute_difference_in_changes_between_members_as_percent_of_their_mean_size": 16.7}, "ωB97M-V on a cluster against r²SCAN+rVV10": {"on_each_member's_sign": {"agree": 2, "disagree": 0}, "on_each_pair's_order": {"agree": 0, "disagree": 0, "too_close_to_tell": 1}, "mean_difference": -0.005, "mean_absolute_difference_as_percent_of_the_mean_size": 5.0, "mean_absolute_difference_in_changes_between_members_as_percent_of_their_mean_size": 50.0}}}, {"quantity": "the reaction energy, in eV", "methods_and_checks": ["Plane-wave PAW DFT on slabs in the DFT code, with no zero-point terms. A learned potential proposed the structures, r²SCAN+rVV10 converged them, and any other method is a single point on those. For five abstractions of H from silanes and germane by H or Br atoms in the gas, whose measured activation energies are 0.03 to 0.22 eV, r²SCAN+rVV10 and HSE06-D3(BJ) gave no barrier, and CCSD(T) on r²SCAN+rVV10's paths was 67% too low, so all missed our mark. RPBE has no dispersion term, so can put a state that dispersion binds, as it does a large adsorbed molecule, far too high. The methods' agreement is therefore also counted without it. A value “on a cluster” is a hybrid's on the slab, corrected to the named method on a cluster that is cut from it, and so isn't independent of that hybrid's."], "members": [{"member": "Si(100)-(2×1), with one Cl on each dimer atom; site 1; (*Si)₂(*SiCl)Si", "note": "Its own record lists a doubt.", "r²SCAN+rVV10": -0.56, "CCSD(T) on a cluster": -0.49, "HSE06-D3(BJ)": -0.42, "rev-vdW-DF2": -0.32, "RPBE": -0.13, "ωB97M-V on a cluster": -0.51}, {"member": "Si(111), with one F on each top Si atom; site 1; (*Si)₃Si", "note": "Its own record lists a doubt.", "r²SCAN+rVV10": -0.55, "CCSD(T) on a cluster": -0.47, "HSE06-D3(BJ)": -0.4, "rev-vdW-DF2": -0.33, "RPBE": -0.17, "ωB97M-V on a cluster": -0.49}], "agreement": {"margin": 0.03, "all methods but CCSD(T) on a cluster and RPBE and ωB97M-V on a cluster": {"on_each_member's_sign": {"agree": 2, "disagree": 0}, "on_each_pair's_order": {"agree": 0, "disagree": 0, "too_close_to_tell": 1}}, "all methods": {"on_each_member's_sign": {"agree": 2, "disagree": 0}, "on_each_pair's_order": {"agree": 0, "disagree": 0, "too_close_to_tell": 1}}, "HSE06-D3(BJ) against r²SCAN+rVV10": {"on_each_member's_sign": {"agree": 2, "disagree": 0}, "on_each_pair's_order": {"agree": 0, "disagree": 0, "too_close_to_tell": 1}, "mean_difference": 0.145, "mean_absolute_difference_as_percent_of_the_mean_size": 26.1, "mean_absolute_difference_in_changes_between_members_as_percent_of_their_mean_size": null}, "rev-vdW-DF2 against r²SCAN+rVV10": {"on_each_member's_sign": {"agree": 2, "disagree": 0}, "on_each_pair's_order": {"agree": 0, "disagree": 0, "too_close_to_tell": 1}, "mean_difference": 0.23, "mean_absolute_difference_as_percent_of_the_mean_size": 41.4, "mean_absolute_difference_in_changes_between_members_as_percent_of_their_mean_size": null}, "CCSD(T) on a cluster against r²SCAN+rVV10": {"on_each_member's_sign": {"agree": 2, "disagree": 0}, "on_each_pair's_order": {"agree": 0, "disagree": 0, "too_close_to_tell": 1}, "mean_difference": 0.075, "mean_absolute_difference_as_percent_of_the_mean_size": 13.5, "mean_absolute_difference_in_changes_between_members_as_percent_of_their_mean_size": null}, "RPBE against r²SCAN+rVV10": {"on_each_member's_sign": {"agree": 2, "disagree": 0}, "on_each_pair's_order": {"agree": 0, "disagree": 0, "too_close_to_tell": 1}, "mean_difference": 0.405, "mean_absolute_difference_as_percent_of_the_mean_size": 73.0, "mean_absolute_difference_in_changes_between_members_as_percent_of_their_mean_size": null}, "ωB97M-V on a cluster against r²SCAN+rVV10": {"on_each_member's_sign": {"agree": 2, "disagree": 0}, "on_each_pair's_order": {"agree": 0, "disagree": 0, "too_close_to_tell": 1}, "mean_difference": 0.055, "mean_absolute_difference_as_percent_of_the_mean_size": 9.9, "mean_absolute_difference_in_changes_between_members_as_percent_of_their_mean_size": null}}}]}